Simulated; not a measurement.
{"series": "Interstitials at the 30° Shockley partial (B core) in BAs", "what_changes": "the defect", "about": "These values are gathered from the members' own records, and the series may have further members that aren't given here. A pair of members is compared in the methods that have both. The methods disagree on it if two put it in opposite orders, each by more than any stated margin, and it's otherwise too close to tell if one is within that margin. Signs are counted likewise. A percentage is null where the mean size is within the margin. Agreement between methods doesn't show that they're right.", "quantities": [{"quantity": "the binding energy at the best place found, with the Fermi level at mid-gap unless a note says otherwise, in eV (positive for attraction)", "methods_and_checks": ["Plane-wave PAW DFT, on periodic arrays of dislocations 1 to 4 nm apart. r²SCAN relaxed the structures, and the other methods are single points. This kind of calculation missed its small check against measurements. In Si, r²SCAN binds neutral O 44% and neutral B 90% more strongly than measured, and neutral Au 53% more weakly, though measurements average over sites. A weaker check of sites, mostly against images of nitride alloys, passed with 9 of 10: in eight cases in GaN, AlN and diamond (four from one experiment) r²SCAN puts the solute on the observed side of the core, as its size alone would, and in GaN it picks the dislocation that gathers more Al, but not the one that gathers more Mg. Binding energies in other hosts, and the charge levels, are unchecked."], "members": [{"member": "H", "note": "Its charge is +1 at the core and 0 in the perfect crystal. In r²SCAN the clean cell would itself take up charge at that Fermi level, so the neutral line isn't the true reference there. Its record lists other doubts.", "r²SCAN": 1.88, "HSE06": 1.97, "dielectric-dependent r²SCAN hybrid": 1.94}, {"member": "Li", "note": "Its charge is +1 at the core and +1 in the perfect crystal. In r²SCAN the clean cell would itself take up charge at that Fermi level, so the neutral line isn't the true reference there. Its record lists other doubts.", "r²SCAN": 1.02, "HSE06": 0.99, "dielectric-dependent r²SCAN hybrid": 1.03}, {"member": "Be", "note": "Its charge is 0 at the core and +2 in the perfect crystal. In r²SCAN the clean cell would itself take up charge at that Fermi level, so the neutral line isn't the true reference there. Its record lists other doubts.", "r²SCAN": 2.84, "HSE06": 2.64, "dielectric-dependent r²SCAN hybrid": 2.89}, {"member": "O", "note": "In r²SCAN the clean cell would itself take up charge at that Fermi level, so the neutral line isn't the true reference there.", "r²SCAN": 2.24, "HSE06": 2.22, "dielectric-dependent r²SCAN hybrid": 2.28}, {"member": "F", "note": "In r²SCAN the clean cell would itself take up charge at that Fermi level, so the neutral line isn't the true reference there. Its record lists other doubts.", "r²SCAN": 2.64, "HSE06": 2.51, "dielectric-dependent r²SCAN hybrid": 2.69}, {"member": "Ni", "note": "In r²SCAN the clean cell would itself take up charge at that Fermi level, so the neutral line isn't the true reference there.", "r²SCAN": 1.12, "HSE06": 1.04, "dielectric-dependent r²SCAN hybrid": 1.14}, {"member": "Cu", "note": "Its charge is +1 at the core and +1 in the perfect crystal. In r²SCAN the clean cell would itself take up charge at that Fermi level, so the neutral line isn't the true reference there. Its record lists other doubts.", "r²SCAN": 1.32, "HSE06": 1.35, "dielectric-dependent r²SCAN hybrid": 1.34}, {"member": "Zn", "note": "Its charge is 0 at the core and +2 in the perfect crystal. In r²SCAN the clean cell would itself take up charge at that Fermi level, so the neutral line isn't the true reference there. Its record lists other doubts.", "r²SCAN": 3.44, "HSE06": 3.22, "dielectric-dependent r²SCAN hybrid": 3.47}], "agreement": {"margin": 0.03, "all methods": {"on_each_member's_sign": {"agree": 8, "disagree": 0}, "on_each_pair's_order": {"agree": 28, "disagree": 0}}, "HSE06 against r²SCAN": {"on_each_member's_sign": {"agree": 8, "disagree": 0}, "on_each_pair's_order": {"agree": 28, "disagree": 0}, "mean_difference": -0.07, "mean_absolute_difference_as_percent_of_the_mean_size": 4.8, "mean_absolute_difference_in_changes_between_members_as_percent_of_their_mean_size": 12.4}, "dielectric-dependent r²SCAN hybrid against r²SCAN": {"on_each_member's_sign": {"agree": 8, "disagree": 0}, "on_each_pair's_order": {"agree": 28, "disagree": 0}, "mean_difference": 0.035, "mean_absolute_difference_as_percent_of_the_mean_size": 1.7, "mean_absolute_difference_in_changes_between_members_as_percent_of_their_mean_size": 2.0}}}]}